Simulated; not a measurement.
{"formula": "CaMgGeO4", "space_group": "Pnma", "property": "band gap", "method": {"name": "HSE06, without phonons or spin–orbit coupling, but for the values that name the coupling", "program": "dft"}, "notes": ["Coordinates of k are in the reciprocal axes of the conventional cell."], "values": {"band_gap_eV": 5.56, "gap_type": "direct", "valence_top_at": "Γ", "conduction_bottom_at": "Γ", "least_direct_gap_eV": 5.56, "band_gap_with_spin_orbit_eV": 5.56}, "structure": {"cell": {"a": 11.241, "b": 6.378, "c": 4.994}, "sites": [["Ca", "4c", 0.2255, 0.25, 0.4881], ["Mg", "4a", 0, 0, 0], ["Ge", "4c", 0.4199, 0.25, 0.9213], ["O", "4c", 0.0576, 0.25, 0.756], ["O", "4c", 0.4209, 0.25, 0.2692], ["O", "8d", 0.1475, 0.5319, 0.2645]], "relaxed_in": "r²SCAN", "starting_structure": "a calculated one from the Materials Project"}, "ground_state": {"method": "r²SCAN", "program": "dft", "energy_above_hull_meV_per_atom": 0, "band_gap_eV": 4.45, "magnetic_order": "none"}, "notes_on_the_results": {"notes": ["The valence bands are as high at a point near k = (0, 0, 0.13), to within 0.01 eV.", "Spin–orbit coupling doesn't change the gap in r²SCAN on this structure, and so is taken not to change HSE06's."], "on_the_method": {"known_error": "In our tests on crystals other than halides to which it gave 4 to 6 eV, HSE06 missed 14 measured band gaps by 0.4 eV on average, nearly always too narrow, and 28 edges of absorption by as much, either way."}}, "run_times": {"this_property": ["HSE06 single point with band energies (28 atoms, 18 k-points, bands at 1 k-point): 43 s on 16 vCPUs (AMD EPYC).", "r²SCAN+SOC single point with band energies (28 atoms, 24 k-points, with a search for the band edges): 9.8 min on 16 vCPUs (AMD EPYC).", "Together these used 2.8 vCPU-hours.", "Of these, the runs added for a study of the band edges with spin–orbit coupling used 2.6 vCPU-hours."]}}